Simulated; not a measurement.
{"formula": "Cs2PbF5", "space_group": "Immm", "property": "plasma frequency and Fermi velocity", "method": {"name": "r²SCAN", "program": "The DFT code and BoltzTraP2 26.3.1", "known_error": "In our tests on 28 metals, its plasma frequencies missed the measured ones by 13% in the median and were mostly too high, most of all in the magnets Fe and FeSn, at 1.7 and 2.6 times the measured."}, "notes": ["BoltzTraP2 interpolated the bands from 454 irreducible k-points. The sums over the Fermi surface are at 300 K, without spin–orbit coupling. The plasma frequency is Drude's, unscreened. All electrons are taken to have one mean free path λ, which isn't calculated. Correlations that make electrons heavier are left out."], "caution": "Some of these results are doubtful; see the notes after them.", "values": {"plasma_frequency_eV": 1.52, "rms_fermi_velocity_1e5_m_per_s": 3.94, "resistivity_times_mean_free_path_1e-16_ohm_m2": 83.4, "lowest_plasma_frequency_eV": 0.06, "highest_plasma_frequency_eV": 2.64, "resistivity_times_mean_free_path_along_best_axis_1e-16_ohm_m2": 27.9, "resistivity_times_mean_free_path_along_worst_axis_1e-16_ohm_m2": null}, "structure": {"cell": {"a": 4.536, "b": 6.771, "c": 12.739}, "sites": [["Cs", "4i", 0, 0, 0.33], ["Pb", "2a", 0, 0, 0], ["F", "2b", 0, 0.5, 0.5], ["F", "8l", 0, 0.2282, 0.1261]], "relaxed_in": "r²SCAN", "starting_structure": "a calculated one from the Alexandria database"}, "ground_state": {"method": "r²SCAN", "program": "dft", "energy_above_hull_meV_per_atom": 71, "magnetic_order": "none"}, "notes_on_the_results": {"notes": ["The plasma frequency is 2.64 eV along a, 0.10 along c and 0.06 along b, with a root mean square of 1.52. On their own k-mesh, these sums have 0.14 states per eV and atom at the Fermi level.", "The resistivity times λ is 27.9 × 10⁻¹⁶ Ω m² along a, 19000 along c and 42000 along b, with a harmonic mean of 83.4. A product of over 999 isn't given as a value, since it is only rough, and the k-mesh's noise can make it far too low.", "A plasma frequency under 0.2 eV may be mostly the k-mesh's noise.", "Its free electrons move almost only along one direction. Such a metal often opens a gap by a Peierls distortion, which needs a larger cell or less symmetry than the relaxation allows.", "The remaining notes are on the crystal's structure and ground state.", "In our runs, under 1% of the halogen-rich crystals that began from a measured structure were metals without moments. So the real crystal may distort, split its valences or take moments, and have a gap, though HSE06 seldom opened one in such a metal's own structure."]}, "run_times": {"this_property": ["r²SCAN single point with band energies (8 atoms, 243 k-points, bands at 77 k-points): 13 s on 4 vCPUs (Intel Xeon).", "r²SCAN single point with band energies, 4 runs (8 atoms, 243 k-points): from 8 s (bands at 188 k-points) to 11 s (bands at 454 k-points) on 16 vCPUs (Intel Xeon), summing to 37 s.", "BoltzTraP2, band interpolation and Boltzmann transport, 3 runs (8 atoms, 1 band): from 1 s (77 irreducible k-points) to 2 s (454 irreducible k-points) on 4 vCPUs (AMD EPYC), summing to 5 s.", "Together these used 11 vCPU-minutes."]}}